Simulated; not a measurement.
{"formula": "CeCoSb2", "space_group": "P4/nmm", "property": "magnetic moments under pressure", "method": {"name": "r²SCAN, from cells of slightly less and more volume with the shape and atoms relaxed, at 0 K", "program": "dft", "known_error": "In our tests of r²SCAN on three strongly magnetic metals, the net moment's fall with pressure was within 12% of the measured one in two of them, but three times too small in YFe₂, and in 29 crystals whose d ln m/d ln V was 1 or more, another meta-GGA found no magnetic order in half, and typically differed by a factor of two in the rest."}, "notes": ["The values leave out spin–orbit coupling.", "The remaining notes are on the crystal's structure and ground state.", "r²SCAN leaves the 4f electron of trivalent Ce at the Fermi level, which can make an insulator a metal. A partly filled 4f shell has several states in r²SCAN, and a calculation can end in one that is up to 0.1 eV per atom above the lowest. r²SCAN puts the magnetic metals Cr, Fe and Co too low in energy beside many of their compounds, so one that has been made can seem unstable, most of all where that element is among its competing phases.", "r²SCAN can give a metal moments that are too large, or that the real one lacks, and can choose the wrong order."], "caution": "Some of these results are doubtful; see the notes after them.", "structure": {"origin_choice": 2, "cell": {"a": 4.391, "c": 9.708}, "sites": [["Ce", "2c", 0.25, 0.25, 0.2362], ["Co", "2a", 0.75, 0.25, 0], ["Sb", "2b", 0.75, 0.25, 0.5], ["Sb", "2c", 0.25, 0.25, 0.8653]], "relaxed_in": "r²SCAN", "starting_structure": "a calculated one from the Materials Project"}, "values": {"log_moment_slope_with_log_volume": 1.09, "hydrostatic_bulk_modulus_GPa": 54.7}, "ground_state": {"method": "r²SCAN", "program": "dft", "energy_above_hull_meV_per_atom": 65, "magnetic_order": "ferrimagnetic", "kind_of_order_is_decided_in_this_method": false}, "notes_on_the_results": {"notes": ["With 2% less and more volume (steps of 0.02 in ln V), and the shape and atoms relaxed, in the same magnetic order, the pressure changes by +1.10 and −1.09 GPa, which is a bulk modulus of 54.7 GPa. Each 1% of volume changes a by 0.26% and c by 0.48%.", "The integral of the spin density's size, which is 0.64 μB per atom, changes by −2.20% when squeezed and by +2.17% when stretched, so d ln m/d ln V is 1.09. The net moment changes by +0.033 and −0.004 μB per formula unit.", "Its elastic constants give a hydrostatic bulk modulus of 48.1 GPa instead, so the modulus and any slopes are rough.", "The remaining notes are on the crystal's structure and ground state.", "The magnetic order is undecided, since the lowest states are too close to rank with confidence."]}, "run_times": {"this_property": ["r²SCAN relaxation in a fixed cell, 5 runs (8 atoms, 486 k-points, spin-polarised): from 73 s (2 steps) to 4.5 min (4 steps) on 16 vCPUs, summing to 10 min."]}}